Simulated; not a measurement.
{"formula": "LaTaON2", "space_group": "Fmmm", "property": "surface energy and band edges", "of": {"face": "(1 1 0)", "termination": "ON, with La2Ta2N2 at 1.07 Å beneath it as cut"}, "method": {"name": "r²SCAN on a slab, with HSE06 for the band edges that are marked so", "program": "dft", "known_error": "In our tests on ten faces, ionisation energies were on average 0.4 eV off in HSE06 and 0.8 in r²SCAN, and up to 1.1 and 1.7 too low (MgO), and seven faces' affinities 0.3 and 0.4 eV off on average, and up to 0.9 and 1.2; the surface energy is untested."}, "notes": ["The cut breaks 17.2 La–N (2.82 to 3.23 Å), 8.6 La–O (3.22 Å), 4.3 Ta–N (2.06 Å) and 4.3 Ta–O (2.04 Å) bonds per nm², for the two new faces together.", "The slab is bare and stoichiometric. A learned potential (PET-OMat) chose its cut and starting positions, from which r²SCAN relaxed it, with its middle held. A reconstruction may have been missed.", "The values leave out spin–orbit coupling."], "structure": {"cell": {"a": 7.911, "b": 8.031, "c": 8.268}, "sites": [["La", "8i", 0, 0, 0.2459], ["Ta", "8e", 0.25, 0.25, 0], ["O", "8h", 0, 0.3103, 0], ["N", "8f", 0.25, 0.25, 0.25], ["N", "8g", 0.1901, 0, 0]], "relaxed_in": "r²SCAN", "starting_structure": "a calculated one from the Materials Project", "slab": {"atoms": 60, "thickness_A": 16.9, "surface_cell": {"a": 5.64, "b": 8.27, "gamma": 90.0}}}, "values": {"surface_energy_J_per_m2": 1.31, "ionisation_energy_eV": 4.7, "electron_affinity_eV": 3.7, "ionisation_energy_hse06_eV": 5.11, "electron_affinity_hse06_eV": 3.48, "gap_at_face_eV": 0.99, "tensile_surface_stress_averaged_over_directions_N_per_m": 0.8, "outer_atoms_move_out_from_slab_middle_A": {"O": -0.13, "N": -0.13}}, "ground_state": {"method": "r²SCAN", "program": "dft", "energy_above_hull_meV_per_atom": 50, "magnetic_order": "none"}, "notes_on_the_results": {"notes": ["The remaining notes are on the crystal's structure and ground state.", "The crystal's relaxation began in space group C2/m with 10 atoms in the primitive cell, and ended within 0.03 Å of the higher symmetry of space group Fmmm.", "The crystal lies 50 meV per atom above another structure of this formula, one from OQMD in space group P1.", "At its size, the gap in r²SCAN is typically 20 to 40% too narrow, by our tests, and can be under half the real one."]}, "run_times": {"this_property": ["The learned potential PET-OMat, first guess at the structure, which DFT may not use (10 atoms): 8 s on 4 vCPUs (Intel Xeon).", "The learned potential PET-OMat, screening and relaxations of candidate slabs, 3 runs (at most 128 atoms): from 49 s (1 face) to 6.4 min (12 faces) on 16 vCPUs, summing to 8.8 min.", "r²SCAN relaxation in a fixed cell, 6 runs (cell with vacuum): from 18 s (30 atoms, 9 k-points, 6 steps) to 46 s (50 atoms, 16 k-points, 6 steps) on 16 vCPUs (AMD EPYC), summing to 3.2 min.", "r²SCAN single point, 8 runs (cell with vacuum): from 12 s (40 atoms, 6 k-points) to 39 s (50 atoms, 25 k-points) on 16 vCPUs (AMD EPYC), summing to 3.0 min.", "r²SCAN single point, 7 runs: from 7 s (10 atoms, 96 k-points) to 42 s (30 atoms, 9 k-points, cell with vacuum) on 4 vCPUs (AMD EPYC), summing to 2.9 min.", "r²SCAN single point with band energies, 3 runs (cell with vacuum): from 55 s (60 atoms, 12 k-points, bands at 29 k-points) to 69 s (50 atoms, 25 k-points, bands at 38 k-points) on 16 vCPUs (AMD EPYC), summing to 3.0 min.", "r²SCAN single point with band energies, 2 runs (10 atoms, bands at 1 k-point): 5 s (60 k-points) and 6 s (5×5×5 k-mesh) on 4 vCPUs (AMD EPYC).", "HSE06 single point with band energies (10 atoms, 5×5×5 k-mesh, bands at 3 k-points): 23 s on 16 vCPUs (AMD EPYC).", "HSE06 single point, 3 runs (cell with vacuum): from 5.3 min (30 atoms, 9 k-points) to 14 min (40 atoms, 6 k-points) on 16 vCPUs (AMD EPYC), summing to 25 min.", "Together these used 12 vCPU-hours.", "These runs were for 3 cuts of its faces together."]}}